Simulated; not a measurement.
{"formula": "WFe2", "space_group": "P6_3/mmc", "property": "surface energy and work function", "of": {"face": "(0 0 0 1)", "terminations": ["W, with Fe at 0.47 Å beneath it as cut", "3 Fe, with W at 1.48 Å beneath it as cut"]}, "method": {"name": "r²SCAN on a slab", "program": "dft", "known_error": "In our r²SCAN tests on four faces of Fe and Ni, work functions were 0.25 to 1.0 eV too low, and Fe's mean surface energy matched measurement; other magnets' are untested."}, "notes": ["The slab was started in the crystal's magnetic order, and no other was tried at the face.", "The surface stress is rough: in our test on one face of a metal, it went from 0.8 to 1.9 N/m with the mesh and the thickness.", "The moments are sizes, for each element's outermost atoms, however deep those lie. Each is within a sphere whose radius is about 0.4 of its atom's shortest bond, so a change in that bond at the face changes the value by that alone.", "The cut breaks 45.4 W–Fe (2.77 to 2.82 Å), 15.1 Fe–Fe (2.41 Å) and 5.0 W–W (2.97 Å) bonds per nm², for the two new faces together.", "The slab's two sides differ, so its energy and stress are their means, and any pair of numbers is in the order of the terminations.", "The slab is bare and stoichiometric. A learned potential (PET-OMat) chose its cut and starting positions, from which r²SCAN relaxed it, with its middle held. A reconstruction may have been missed, and no other thickness was tried.", "The values leave out spin–orbit coupling.", "The remaining notes are on the crystal's structure and ground state.", "r²SCAN puts the magnetic metals Cr, Fe and Co too low in energy beside many of their compounds, so one that has been made can seem unstable, most of all where that element is among its competing phases.", "r²SCAN can give a metal moments that are too large, or that the real one lacks, and can choose the wrong order."], "structure": {"cell": {"a": 4.785, "c": 7.806}, "sites": [["W", "4f", "1/3", "2/3", 0.06], ["Fe", "2a", 0, 0, 0], ["Fe", "6h", 0.8301, 0.6602, 0.25]], "relaxed_in": "r²SCAN", "starting_structure": "a calculated one from the Materials Project", "slab": {"atoms": 24, "thickness_A": 15.6, "surface_cell": {"a": 4.78, "b": 4.78, "gamma": 120.0}}}, "values": {"mean_surface_energy_J_per_m2": 2.96, "work_function_eV": [4.55, 4.61], "mean_tensile_surface_stress_averaged_over_directions_N_per_m": 2.7, "outer_atoms_move_out_from_slab_middle_A": [{"W": -0.28}, {"Fe": -0.01}], "moment_within_spheres_of_topmost_atoms_μB": [{"Fe": 3.12}, {"Fe": 2.89}], "their_moment_within_spheres_in_the_crystal_μB": [{"Fe": 2.66}, {"Fe": 2.62}]}, "ground_state": {"method": "r²SCAN", "program": "dft", "energy_above_hull_meV_per_atom": 133, "magnetic_order": "ferromagnetic"}, "run_times": {"this_property": ["The learned potential PET-OMat, first guess at the structure, which DFT may not use (12 atoms): 12 s on 4 vCPUs (AMD EPYC).", "The learned potential PET-OMat, screening and relaxations of candidate slabs, 4 runs (at most 96 atoms): from 64 s (1 face) to 2.6 min (12 faces) on 16 vCPUs, summing to 6.5 min.", "r²SCAN relaxation in a fixed cell, 3 runs (36 atoms, spin-polarised, cell with vacuum): from 69 s (40 k-points, 6 steps) to 3.2 min (32 k-points, 7 steps) on 16 vCPUs (AMD EPYC), summing to 6.5 min.", "r²SCAN single point, 4 runs (spin-polarised): from 90 s (12 atoms, 1,296 k-points) to 4.3 min (36 atoms, 72 k-points, cell with vacuum) on 16 vCPUs (AMD EPYC), summing to 9.3 min.", "r²SCAN single point, 3 runs (spin-polarised): from 1.7 min (12 atoms, 1,296 k-points) to 2.9 min (24 atoms, 144 k-points, cell with vacuum) on 4 vCPUs, summing to 7.3 min.", "r²SCAN single point (72 atoms, 36 k-points, spin-polarised, cell with vacuum): 5.6 min on 16 vCPUs (AMD EPYC).", "r²SCAN single point (24 atoms, 648 k-points, spin-polarised): 9 s on one H100 GPU.", "r²SCAN relaxation in a fixed cell (24 atoms, 64 k-points, spin-polarised, cell with vacuum, 5 steps): 5.8 min on 4 vCPUs (Intel Xeon Platinum 8259CL).", "r²SCAN relaxation in a fixed cell (72 atoms, 16 k-points, spin-polarised, cell with vacuum, 6 steps): 7.2 min on 16 vCPUs (Intel Xeon).", "Together these used 10 vCPU-hours and 9 s of an H100.", "These runs were for 5 cuts of its faces together."]}}